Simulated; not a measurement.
{"material": "amorphous GaTaO₄ on GaN", "family": "amorphous insulators on GaN and silicon carbide", "design": {"channel": "GaN", "host": "Ta", "guest": "Ga", "share": 0.5, "nitrogen": 0}, "what": "one cell of amorphous GaTaO₄", "formula": "Ga18Ta18O72", "method": "Quenched from the melt with the learned potential PET-MAD, which also gave the vibrations, and relaxed with its cell in r²SCAN (our DFT code). The gap with vibrations is from one snapshot, so its difference from the gap at rest is noisy. A gap is at Γ. It passes over one filled level for every 20 anions, and up to as many empty ones that are spread over fewer than ten atoms. The optical permittivity is from r²SCAN in VASP.", "check_against_measurements": {"summary": "Barriers for holes were compared with 18 photoemission values from three groups, mostly of simple oxides on GaN. A change of insulator within one group's values was 0.63 eV off, against 1.03 eV for predicting no change, but among the metal oxides alone it was hardly better than predicting no change. Barriers for electrons failed the same check (1.6 eV off, no better than no change), and oxynitrides, the interface's own dipole and the other properties are unchecked.", "properties": {"barrier for holes": {"bar": "missed, with an error in a change of 0.63 eV, where 0.5 was allowed and predicting no change gives 1.03", "least_change_taken_as_resolved": "0.65 eV"}}, "failed": {"barrier for electrons": "an error in a change of 1.63 eV, against a bar of 0.50 and 1.60 for predicting no change"}}, "known_limit": "Against 12 measured cases on GaN and SiC, ten of this method's conduction edges were within about 0.8 eV, as often high as low. MgO's was about 3 eV too low, and that of an oxide of Al and Ti 1.5 eV too high. So a change in the barrier for electrons between insulators was no better than predicting none.", "caveats": ["By our own rule, a cell is partly crystallised if its cations' strongest Bragg peak is over half a perfect crystal's. Glassy ones have 0.15 to 0.4 of it, and some lie between.", "The hybrid's gaps of these glasses can miss those of real films by about 2 eV either way. Silica's is 9.9 eV against a measured 8.9 (Afanas'ev and Stesmans, 2000), and MgO's barriers on GaN are 2.3 eV for holes and 0.1 for electrons, against a measured 1.2 and 2.8 (Supardan and colleagues, 2019)."], "quench_ps": 14.1, "partly_crystallised": false, "density_g_cm3": 6.094, "optical_permittivity_zz": 3.619, "gap_ev": {"r2scan": 4.0, "hse06": 5.133, "dielectric_dependent_pbe0": 6.154, "dielectric_dependent_pbe0_with_vibrations": 5.67}, "cations": {"Ga": {"anions_around": 4.333, "median_bond_angstrom": 1.866}, "Ta": {"anions_around": 5.667, "median_bond_angstrom": 1.982}}, "largest_force_left_ev_angstrom": 0.022, "structure_from_learned_potential": {"lattice_angstrom": [[11.543, 0.0, 0.0], [0.0, 11.543, 0.0], [0.0, 0.0, 11.543]], "sites_fractional": [["Ta", 0.7369, 0.9988, 0.435], ["O", 0.0644, 0.2921, 0.0465], ["O", 0.7826, 0.3415, 0.6313], ["Ta", 0.7396, 0.427, 0.5017], ["Ga", 0.992, 0.1676, 0.1255], ["Ta", 0.3599, 0.5695, 0.1946], ["O", 0.8952, 0.4311, 0.4262], ["Ta", 0.2356, 0.3257, 0.0207], ["Ga", 0.7642, 0.489, 0.9923], ["O", 0.0259, 0.064, 0.9477], ["Ga", 0.0097, 0.3688, 0.9108], ["O", 0.5002, 0.7672, 0.5164], ["O", 0.2128, 0.2172, 0.874], ["Ga", 0.8741, 0.7374, 0.0446], ["Ga", 0.0443, 0.9019, 0.1214], ["Ga", 0.5511, 0.279, 0.6404], ["Ta", 0.2583, 0.6034, 0.4463], ["O", 0.0186, 0.7054, 0.421], ["Ga", 0.6184, 0.585, 0.6826], ["O", 0.958, 0.2635, 0.2519], ["O", 0.1255, 0.8908, 0.56], ["O", 0.1591, 0.4381, 0.9088], ["O", 0.8742, 0.5362, 0.6043], ["Ta", 0.9899, 0.8146, 0.5347], ["O", 0.5098, 0.7022, 0.2529], ["O", 0.6645, 0.9896, 0.0544], ["Ga", 0.2662, 0.901, 0.3648], ["O", 0.2276, 0.1044, 0.6918], ["O", 0.6681, 0.8717, 0.3668], ["O", 0.3942, 0.3388, 0.9791], ["O", 0.799, 0.3899, 0.1079], ["O", 0.3823, 0.5387, 0.3658], ["O", 0.99, 0.0835, 0.6818], ["O", 0.2447, 0.3768, 0.6912], ["Ta", 0.8595, 0.1903, 0.6749], ["O", 0.5907, 0.0988, 0.4394], ["O", 0.2814, 0.1916, 0.1175], ["O", 0.5558, 0.9449, 0.8191], ["O", 0.3309, 0.8484, 0.7165], ["Ga", 0.5962, 0.2444, 0.3489], ["O", 0.2695, 0.4442, 0.1341], ["O", 0.961, 0.5243, 0.2259], ["O", 0.4081, 0.2158, 0.5693], ["O", 0.8762, 0.9097, 0.4755], ["Ta", 0.0049, 0.4426, 0.562], ["O", 0.8887, 0.8954, 0.034], ["O", 0.7186, 0.3631, 0.3333], ["O", 0.5967, 0.3282, 0.4927], ["O", 0.1879, 0.6785, 0.8278], ["Ga", 0.8668, 0.0268, 0.9501], ["O", 0.4258, 0.1932, 0.3176], ["O", 0.4564, 0.2643, 0.78], ["Ga", 0.5892, 0.6665, 0.1172], ["O", 0.6651, 0.1841, 0.705], ["O", 0.559, 0.7863, 0.0195], ["Ta", 0.5025, 0.8434, 0.654], ["O", 0.2559, 0.0383, 0.4521], ["O", 0.8057, 0.0575, 0.8068], ["O", 0.1302, 0.9395, 0.7929], ["O", 0.4242, 0.9892, 0.5926], ["O", 0.0386, 0.038, 0.1919], ["O", 0.9732, 0.2479, 0.8154], ["Ga", 0.7234, 0.1009, 0.1514], ["O", 0.8421, 0.1465, 0.0576], ["O", 0.7467, 0.6362, 0.0694], ["O", 0.4181, 0.9663, 0.1397], ["O", 0.426, 0.9388, 0.3605], ["O", 0.2762, 0.5954, 0.6153], ["Ta", 0.4155, 0.0933, 0.4566], ["Ta", 0.8715, 0.3933, 0.2516], ["Ta", 0.2293, 0.5246, 0.7567], ["Ta", 0.2271, 0.8312, 0.8563], ["O", 0.1957, 0.6132, 0.2852], ["O", 0.5938, 0.1897, 0.1914], ["Ga", 0.5239, 0.8101, 0.3643], ["Ta", 0.0914, 0.1129, 0.8078], ["O", 0.6494, 0.9293, 0.6132], ["Ga", 0.3108, 0.2359, 0.7166], ["O", 0.9458, 0.746, 0.6737], ["Ga", 0.6638, 0.0306, 0.7375], ["O", 0.7761, 0.0739, 0.2991], ["O", 0.376, 0.5268, 0.8393], ["O", 0.8103, 0.1161, 0.5434], ["Ga", 0.2941, 0.8504, 0.1041], ["O", 0.6603, 0.5629, 0.5294], ["O", 0.6267, 0.4452, 0.9309], ["Ga", 0.2553, 0.9662, 0.619], ["O", 0.1554, 0.8541, 0.0102], ["O", 0.8894, 0.4703, 0.8901], ["O", 0.3238, 0.6951, 0.1041], ["O", 0.1983, 0.8756, 0.2288], ["O", 0.4986, 0.5326, 0.1162], ["O", 0.535, 0.707, 0.7348], ["O", 0.9841, 0.754, 0.1648], ["Ta", 0.4871, 0.4101, 0.8639], ["O", 0.0531, 0.5162, 0.7155], ["O", 0.3602, 0.8844, 0.9469], ["O", 0.9915, 0.2889, 0.5944], ["Ta", 0.4297, 0.1302, 0.1437], ["Ta", 0.5265, 0.9383, 0.9827], ["Ga", 0.0435, 0.6505, 0.2685], ["O", 0.5539, 0.4383, 0.7051], ["O", 0.1326, 0.4891, 0.474], ["O", 0.7461, 0.6113, 0.7759], ["O", 0.9332, 0.6924, 0.9052], ["O", 0.4845, 0.116, 0.9954], ["O", 0.2769, 0.7626, 0.4429], ["Ta", 0.9048, 0.6106, 0.7694]]}, "structure_after_r2scan": {"lattice_angstrom": [[11.521, -0.163, -0.116], [-0.163, 11.611, -0.147], [-0.116, -0.147, 11.543]], "sites_fractional": [["Ta", 0.7381, 0.9955, 0.4353], ["O", 0.0672, 0.2947, 0.0456], ["O", 0.7848, 0.3416, 0.632], ["Ta", 0.7405, 0.4282, 0.5044], ["Ga", 0.996, 0.1722, 0.1256], ["Ta", 0.3603, 0.5741, 0.1947], ["O", 0.8937, 0.4314, 0.426], ["Ta", 0.2396, 0.3248, 0.0188], ["Ga", 0.7704, 0.4913, 0.9938], ["O", 0.0259, 0.0671, 0.9438], ["Ga", 0.0136, 0.372, 0.9111], ["O", 0.4934, 0.7631, 0.5137], ["O", 0.214, 0.2201, 0.8711], ["Ga", 0.8735, 0.742, 0.0446], ["Ga", 0.047, 0.9062, 0.1241], ["Ga", 0.5532, 0.2811, 0.6444], ["Ta", 0.2561, 0.6035, 0.4466], ["O", 0.0145, 0.7053, 0.4219], ["Ga", 0.62, 0.5873, 0.6825], ["O", 0.9549, 0.2685, 0.249], ["O", 0.1237, 0.8938, 0.559], ["O", 0.1645, 0.44, 0.9096], ["O", 0.8758, 0.5338, 0.6054], ["Ta", 0.9874, 0.8134, 0.5376], ["O", 0.5089, 0.6996, 0.2478], ["O", 0.6638, 0.9862, 0.0562], ["Ga", 0.2619, 0.8966, 0.3668], ["O", 0.2271, 0.1042, 0.6899], ["O", 0.665, 0.8666, 0.3677], ["O", 0.3971, 0.3421, 0.9779], ["O", 0.7919, 0.3886, 0.1063], ["O", 0.3808, 0.5451, 0.3657], ["O", 0.9863, 0.0834, 0.6797], ["O", 0.2503, 0.3772, 0.6929], ["Ta", 0.8581, 0.1937, 0.6774], ["O", 0.5923, 0.0939, 0.438], ["O", 0.2865, 0.1935, 0.1132], ["O", 0.5548, 0.9447, 0.8182], ["O", 0.3287, 0.8487, 0.716], ["Ga", 0.5965, 0.2399, 0.3513], ["O", 0.2722, 0.4431, 0.1359], ["O", 0.9531, 0.5283, 0.226], ["O", 0.41, 0.2128, 0.5707], ["O", 0.8717, 0.9056, 0.4831], ["Ta", 0.0048, 0.4392, 0.5619], ["O", 0.8899, 0.8986, 0.0339], ["O", 0.7158, 0.3613, 0.3344], ["O", 0.5987, 0.3242, 0.496], ["O", 0.1853, 0.6784, 0.8263], ["Ga", 0.868, 0.0267, 0.9488], ["O", 0.4274, 0.1869, 0.3185], ["O", 0.4591, 0.2684, 0.7819], ["Ga", 0.5873, 0.6659, 0.1095], ["O", 0.6661, 0.1858, 0.7068], ["O", 0.5575, 0.7836, 0.0147], ["Ta", 0.4997, 0.8412, 0.6522], ["O", 0.2572, 0.0362, 0.4506], ["O", 0.8044, 0.0601, 0.807], ["O", 0.13, 0.9417, 0.7918], ["O", 0.4248, 0.9879, 0.5934], ["O", 0.0504, 0.047, 0.1883], ["O", 0.9734, 0.2491, 0.8149], ["Ga", 0.7273, 0.0972, 0.1542], ["O", 0.8442, 0.1438, 0.0601], ["O", 0.7468, 0.6386, 0.0684], ["O", 0.4156, 0.9651, 0.1405], ["O", 0.4233, 0.933, 0.3605], ["O", 0.2754, 0.595, 0.6168], ["Ta", 0.4177, 0.0894, 0.4568], ["Ta", 0.8669, 0.3943, 0.2506], ["Ta", 0.2322, 0.5252, 0.7577], ["Ta", 0.223, 0.8322, 0.8543], ["O", 0.1909, 0.6113, 0.2862], ["O", 0.5972, 0.182, 0.1946], ["Ga", 0.5195, 0.8067, 0.3639], ["Ta", 0.0904, 0.1115, 0.8042], ["O", 0.6455, 0.929, 0.6125], ["Ga", 0.3124, 0.2367, 0.7161], ["O", 0.9536, 0.7429, 0.6772], ["Ga", 0.6612, 0.0328, 0.7372], ["O", 0.7809, 0.0652, 0.3001], ["O", 0.3798, 0.534, 0.8412], ["O", 0.8074, 0.1151, 0.5451], ["Ga", 0.2902, 0.8493, 0.1041], ["O", 0.6615, 0.5621, 0.5302], ["O", 0.6307, 0.4528, 0.9288], ["Ga", 0.2578, 0.9658, 0.6194], ["O", 0.1536, 0.8578, 0.0084], ["O", 0.8937, 0.4714, 0.8926], ["O", 0.3169, 0.6959, 0.107], ["O", 0.1936, 0.8729, 0.2283], ["O", 0.4913, 0.5347, 0.1055], ["O", 0.5398, 0.7099, 0.7322], ["O", 0.983, 0.7591, 0.167], ["Ta", 0.4876, 0.4176, 0.8656], ["O", 0.0547, 0.5123, 0.7172], ["O", 0.3594, 0.8786, 0.9459], ["O", 0.9907, 0.2862, 0.593], ["Ta", 0.4307, 0.1275, 0.1423], ["Ta", 0.5257, 0.9345, 0.9802], ["Ga", 0.0405, 0.655, 0.2685], ["O", 0.5528, 0.4418, 0.7057], ["O", 0.1305, 0.487, 0.4739], ["O", 0.7513, 0.6125, 0.7749], ["O", 0.9372, 0.6939, 0.9091], ["O", 0.4847, 0.109, 0.9944], ["O", 0.2693, 0.7629, 0.4474], ["Ta", 0.9102, 0.6105, 0.7712]]}, "run_times": ["r²SCAN and HSE06 on the channel's crystal in our DFT code (4 atoms): 11 s on 16 vCPUs (Intel Xeon).", "melt, quench and vibrations of the glass with PET-MAD, 6 runs (108 atoms): 844 to 2,031 s each on 4 vCPUs (AMD EPYC, Intel Xeon).", "r²SCAN relaxation of the glass in our DFT code, 6 runs (108 atoms): 240 to 804 s each on 16 vCPUs (Intel Xeon).", "levels of the glass in our DFT code, once with HSE06 and twice with dielectric-dependent PBE0, 6 runs (108 atoms): 446 to 953 s each on 16 vCPUs (Intel Xeon).", "melt and quench of the insulator on the channel with PET-MAD, 10 runs (291 atoms): 740 to 1,385 s each on 16 vCPUs (AMD EPYC, Intel Xeon).", "r²SCAN relaxation of the stack in our DFT code, 10 runs (381 atoms): 376 to 1,028 s each on 16 vCPUs (AMD EPYC, Intel Xeon)."]}